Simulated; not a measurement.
{"subject": "Segregation of Pd to the coincidence interface of Cu(111) with bcc Ta(110)", "series": ["Guests at the coincidence interface of Cu(111) with bcc Ta(110), in which the guest changes", "Pd at the interfaces of Cu (fcc), in which the other material or the faces that meet changes"], "method": "Plane-wave PAW r²SCAN, at a cutoff of 450 eV, with no spin–orbit coupling, zero-point energy or entropy. The periodic cell has 138 sites and one guest for every 0.78 nm² of the interface, 8.8 Å from its images. Its size is fixed, and its second interface, whose atoms are held, is 14.7 Å away across the Cu. The learned potential PET-MAD proposed forms at the interface from 43 starts. r²SCAN relaxed 8 of those forms, mostly the likeliest to be lowest. The perfect crystal, in a cell of 108 sites, was searched likewise. The starts had the guest both on sites and in holes, and an atom that it replaces goes to the perfect crystal. A guest beside a vacancy wasn't tried, and a large one may lie lower there. Nor was it tried on the sites of the Ta or inside that, where it may lie lower. Relaxations ran to 0.015 eV/Å, looser than the program's default, on 5 k-points with a Gaussian smearing of 0.25 eV. Each energy is a single point on 31 k-points, at a smearing of 0.15 eV, with a search for lower electronic states, extrapolated to no smearing. In those the program solves a few k-points and interpolates to the rest, which isn't its default, and the search's trials take a coarser mesh. The other cells' meshes are about as dense. The other methods are such single points on r²SCAN's lowest structures, scaled to their own volume of Cu: PBEsol (360 eV, lengths × 0.9964) and RPBE (360 eV, lengths × 1.0269). Neighbours are an element's atoms up to 1.25 times as far as its nearest. A segregation energy is a form's energy less that of the guest's lowest form in the perfect crystal, so a negative one means that the interface binds it. Whether the guest would dissolve or precipitate isn't tested.", "known_errors": "In our tests on 6 cases at interfaces, twice the area moved the lowest segregation energy by 0.04 eV on average (8% of the mean size, and at most 0.11 eV), and the change in the work of separation by 0.07 eV on average (8% of the mean size, and at most 0.18 eV). Harder searches on other potentials found a form over 0.05 eV lower, in the bulk or at the interface, in none of 20 random cases, and on the faces in 4 of 20. None of those tests had a compound wire or SiO2. ", "lab_check": "Too few measurements could be compared to pass or fail our segregation energies at interfaces. Against the only one, a loosely measured enthalpy at Al's interface with Al₂O₃, r²SCAN bound the guest too weakly, by 57% of the measured size.", "clean_interface": {"method": "r²SCAN", "surface_cells_of_wire_and_partner": [14, 10], "angle_between_their_shortest_lattice_vectors_deg": 10.2, "wire_strain_percent": 0, "partner_principal_strains_percent": [3.1, -2.7], "wire_thickness_A": 14.7, "partner_thickness_A": 9.2, "wire_atoms_in_a_full_layer": 14, "wire_atoms_added_at_the_interface": 0, "wires_outer_layers": [{"atoms": 14, "spacing_from_the_partners_first_layer_A": 2.31}], "pairs_across_the_interface": {"Cu-Ta": {"shortest_A": 2.53, "within_3.62_A": {"pairs_per_nm2": 58.1, "mean_A": 2.99}}}, "work_of_separation_J_m2": 3.49, "work_of_parting_one_layer_within_the_wire_J_m2": 3.08, "found_by": "learned potentials' searches over translations and the number of the wire's atoms, with the lowest forms relaxed in r²SCAN. The orientation and termination were chosen, and the interface was kept sharp."}, "in_the_perfect_crystal": [{"form": "in place of Cu", "r²SCAN": {"site_without_the_guest": {"neighbours": "12 Cu at a mean 2.53 Å", "Voronoi_volume_A3": 11.4}, "guest_to_neighbours_A": {"Cu": [2.57, 2.57, 2.57, 2.57, 2.57, 2.57, 2.57, 2.57, 2.57, 2.57, 2.57, 2.57]}, "guest_Voronoi_volume_A3": 12.0, "largest_move_of_the_host_A": 0.04, "guest_Bader_charge_e": -0.41}}], "at_the_interface": [{"form": "in place of Cu, 1.0 Å from the plane (the roomiest site)", "such_places_per_nm2": 1.29, "r²SCAN": {"site_without_the_guest": {"neighbours": "9 Cu at a mean 2.60 Å and 4 Ta at a mean 2.98 Å", "Voronoi_volume_A3": 13.2}, "guest_to_neighbours_A": {"Cu": [2.53, 2.55, 2.61, 2.62, 2.65, 2.66, 2.72, 2.76, 2.8], "Ta": [2.61, 2.9, 3.07, 3.16]}, "guest_Voronoi_volume_A3": 13.8, "largest_move_of_the_host_A": 0.14, "guest_Bader_charge_e": -0.7, "segregation_energy_eV": -0.42}}, {"form": "in place of Cu, 1.0 Å from the plane", "such_places_per_nm2": 1.29, "r²SCAN": {"site_without_the_guest": {"neighbours": "9 Cu at a mean 2.60 Å and 4 Ta at a mean 2.97 Å", "Voronoi_volume_A3": 13.2}, "guest_to_neighbours_A": {"Cu": [2.54, 2.54, 2.6, 2.61, 2.65, 2.67, 2.7, 2.8, 2.82], "Ta": [2.59, 2.96, 3.09, 3.16]}, "guest_Voronoi_volume_A3": 13.8, "largest_move_of_the_host_A": 0.09, "guest_Bader_charge_e": -0.69, "segregation_energy_eV": -0.41}}, {"form": "in place of Cu, 1.1 Å from the plane", "such_places_per_nm2": 1.29, "r²SCAN": {"site_without_the_guest": {"neighbours": "9 Cu at a mean 2.57 Å and 3 Ta at a mean 2.89 Å", "Voronoi_volume_A3": 13.1}, "guest_to_neighbours_A": {"Cu": [2.52, 2.57, 2.59, 2.62, 2.62, 2.62, 2.7, 2.75, 2.79], "Ta": [2.59, 2.98, 3.02]}, "guest_Voronoi_volume_A3": 13.8, "largest_move_of_the_host_A": 0.19, "guest_Bader_charge_e": -0.67, "segregation_energy_eV": -0.37}}, {"form": "in place of Cu, 1.0 Å from the plane", "such_places_per_nm2": 1.29, "r²SCAN": {"site_without_the_guest": {"neighbours": "9 Cu at a mean 2.58 Å and 3 Ta at a mean 2.84 Å", "Voronoi_volume_A3": 13.0}, "guest_to_neighbours_A": {"Cu": [2.53, 2.55, 2.59, 2.6, 2.63, 2.71, 2.72, 2.72, 2.83], "Ta": [2.65, 2.85, 2.92]}, "guest_Voronoi_volume_A3": 13.7, "largest_move_of_the_host_A": 0.17, "guest_Bader_charge_e": -0.7, "segregation_energy_eV": -0.37}}, {"form": "in place of Cu, 1.1 Å from the plane", "such_places_per_nm2": 1.29, "r²SCAN": {"site_without_the_guest": {"neighbours": "9 Cu at a mean 2.56 Å and 3 Ta at a mean 2.91 Å", "Voronoi_volume_A3": 13.0}, "guest_to_neighbours_A": {"Cu": [2.51, 2.58, 2.58, 2.62, 2.63, 2.63, 2.72, 2.73, 2.78], "Ta": [2.59, 2.97, 2.98]}, "guest_Voronoi_volume_A3": 13.7, "largest_move_of_the_host_A": 0.24, "guest_Bader_charge_e": -0.68, "segregation_energy_eV": -0.37}}, {"form": "in place of Cu, 1.0 Å from the plane", "such_places_per_nm2": 1.29, "r²SCAN": {"site_without_the_guest": {"neighbours": "9 Cu at a mean 2.58 Å and 3 Ta at a mean 2.84 Å", "Voronoi_volume_A3": 12.9}, "guest_to_neighbours_A": {"Cu": [2.53, 2.55, 2.58, 2.59, 2.62, 2.68, 2.74, 2.75, 2.82], "Ta": [2.64, 2.84, 2.98]}, "guest_Voronoi_volume_A3": 13.7, "largest_move_of_the_host_A": 0.17, "guest_Bader_charge_e": -0.69, "segregation_energy_eV": -0.36}}, {"form": "in place of Cu, 3.4 Å from the plane (the tightest site)", "such_places_per_nm2": 1.29, "r²SCAN": {"site_without_the_guest": {"neighbours": "12 Cu at a mean 2.52 Å", "Voronoi_volume_A3": 11.2}, "guest_to_neighbours_A": {"Cu": [2.53, 2.53, 2.54, 2.54, 2.55, 2.56, 2.56, 2.57, 2.57, 2.58, 2.6, 2.62]}, "guest_Voronoi_volume_A3": 11.9, "largest_move_of_the_host_A": 0.2, "guest_Bader_charge_e": -0.43, "segregation_energy_eV": 0.1}}], "lowest_form": {"segregation_energy_eV": {"r²SCAN": -0.42, "PBEsol": -0.45, "RPBE": -0.42}, "agreement": "The methods agree on the sign. In r²SCAN, PBEsol and RPBE the interface binds the guest. They span 0.03 eV, or 7% of the largest."}, "cohesion": {"method": "The cell is parted between its two materials by 13 Å of vacuum, with a dipole correction, and relaxed. The change in the work of separation is the guest's energy on the faces less that in its lowest form at the interface (Rice and Wang's measure), so a positive one strengthens it and a negative one embrittles it. This is ideal brittle parting, with no plasticity, and it matters only as far as the guest gathers there. r²SCAN relaxed 3 of the potential's forms on the faces. The two materials stay joined at the cell's second interface.", "lab_check": "This sort missed its lab check, of the sign of a guest's effect on adhesion. With the guest in the lowest form that counted on either face, r²SCAN (in some cases r²SCAN+rVV10) had the right sign in 12 of 13 cases where it lowers a measured adhesion, and in 6 of 11 where it raises one (3 of 11 before we found values on oxides' faces unsound, and stopped counting them). With the guest kept on the wire's face those were 9 of 13 and 9 of 11. Most of the measurements are loose, and a bare face can be far more reactive than a real one.", "doubts": ["Some of these results are doubtful; see the notes after them."], "with_the_guest_on_the_face_of_the_wire": {"form": "in place of Cu, in the outermost plane of the face of Cu", "r²SCAN": {"site_without_the_guest": {"neighbours": "9 Cu at a mean 2.52 Å"}, "guest_to_neighbours_A": {"Cu": [2.57, 2.57, 2.57, 2.57, 2.57, 2.57, 2.6, 2.6, 2.6]}, "largest_move_of_the_host_A": 0.08, "guest_Bader_charge_e": -0.39, "change_in_work_function_eV": 0.01, "segregation_energy_eV": -0.2}, "change_in_work_of_separation_eV_per_guest": {"r²SCAN": 0.22, "PBEsol": 0.29, "RPBE": 0.28}, "at_this_coverage": {"r²SCAN": {"J_m2": 0.05, "percent_of_the_clean_work": 1.3}}, "agreement": "The methods agree on the sign. In r²SCAN, PBEsol and RPBE it raises the work of this parting, which isn't the easiest. They span 0.07 eV, or 24% of the largest."}, "with_the_guest_on_the_face_of_the_other_material": {"form": "added, 1.9 Å beyond the outermost plane of the face of Ta", "r²SCAN": {"guest_to_neighbours_A": {"Ta": [2.59, 2.59, 2.89, 2.9]}, "largest_move_of_the_host_A": 0.08, "guest_Bader_charge_e": -0.82, "change_in_work_function_eV": -0.28, "segregation_energy_eV": -0.77}, "change_in_work_of_separation_eV_per_guest": {"r²SCAN": -0.35, "PBEsol": -0.17}, "at_this_coverage": {"r²SCAN": {"J_m2": -0.07, "percent_of_the_clean_work": -2.1}}}, "notes_on_the_results": {"doubts": ["The clean Cu parts more easily within itself, so this isn't where the joint would break, and its own atoms may also gain by staying on the other face."]}}, "structure": {"about": "The lowest form at the interface, relaxed in r²SCAN, in Å, from the guest outwards. The interface is normal to z.", "cell": [[7.585, 4.379, 0.0], [-2.528, 8.758, 0.0], [0.913, 1.747, 23.986]], "atoms": "Pd 0.00 0.00 0.00; Cu -2.51 0.20 -0.27; Cu -1.22 -2.24 -0.06; Cu 1.32 2.24 -0.15; Ta 1.41 0.36 2.17; Cu 0.18 -1.41 -2.20; Cu -1.13 2.36 -0.45; Cu 1.68 -2.06 -0.09; Cu -1.10 0.81 -2.35; Cu 1.42 0.79 -2.23; Cu 2.80 0.17 -0.11; Ta -1.89 -0.55 2.13; Ta -0.87 2.09 2.07; Ta 0.34 -2.28 2.15; Cu -2.35 -1.36 -2.25; Cu 2.73 -1.34 -2.26; Cu 0.20 2.98 -2.44; Cu -3.67 -2.01 -0.16; Cu 0.34 -4.17 -0.19; Cu -3.54 2.37 -0.27; Cu -1.09 -3.55 -2.24; Ta 2.41 2.99 2.12; Cu -3.63 0.86 -2.36; Ta 3.64 -1.37 2.10; Ta -0.26 -0.09 4.43; Cu 0.24 4.42 -0.48; Cu 1.46 -3.52 -2.36; Cu -1.09 -0.65 -4.35; Cu -2.36 3.07 -2.40; Cu 1.42 -0.65 -4.31; Cu 2.69 3.00 -2.30; Cu 3.98 0.84 -2.24; Cu 4.10 -2.20 -0.31; Cu 0.19 1.54 -4.41; Ta -2.93 -3.14 2.14; Ta -4.19 1.23 2.07; Cu -2.34 -4.39 -0.16; Ta 0.74 2.55 4.39; Cu 2.65 4.44 -0.24; Ta 0.10 4.76 2.03; Ta 2.00 -1.84 4.41; Cu 0.16 -2.82 -4.35; Cu -2.33 1.57 -4.41; Ta -2.54 1.66 4.36; Cu 2.69 1.55 -4.33; Ta -1.28 -2.72 4.44; Ta -0.68 -4.90 2.09; Ta 3.02 0.79 4.44; Cu -2.37 -2.82 -4.33; Cu -3.60 -0.63 -4.37; Ta -3.55 -0.96 4.40; Cu 2.71 -2.81 -4.40; Cu -1.07 3.76 -4.43; Cu 3.95 -0.62 -4.35; Cu 1.47 5.21 -2.43; Cu 1.47 3.75 -4.44; Ta -1.53 4.28 4.36; Cu 0.17 0.09 -6.44; Cu -2.34 -5.72 -2.35; Cu -1.09 -4.99 -4.40; Cu -4.85 1.58 -4.43; Cu -1.10 -2.09 -6.41; Cu -2.34 0.11 -6.45; Cu 1.42 -2.09 -6.41; Ta 1.37 0.36 6.75; Cu 2.68 0.10 -6.40; Cu -1.06 2.30 -6.48; Ta 1.75 5.18 4.36; Cu 1.46 2.29 -6.48; Ta -1.91 -0.53 6.74; Ta -0.91 2.10 6.68; Ta 0.36 -2.27 6.74; Ta -2.29 -5.34 4.39; Cu -3.62 -2.08 -6.41; Ta 2.38 2.98 6.71; Cu 0.18 -4.28 -6.44; Cu -3.59 2.30 -6.48; Ta 3.64 -1.41 6.72; Cu 3.98 -2.08 -6.44; Cu 0.20 4.49 -6.47; Ta -4.19 1.23 6.68; Ta -2.92 -3.17 6.76; Cu -2.37 -4.28 -6.41; Ta 0.10 4.73 6.68; Ta -0.65 -4.90 6.69; Cu 2.74 4.49 -6.49; Cu 0.17 -1.36 -8.48; Cu -1.07 0.85 -8.54; Cu 1.44 0.84 -8.52; Cu -2.36 -1.33 -8.47; Cu 2.69 -1.37 -8.45; Ta -0.28 -0.06 9.06; Cu 0.20 3.03 -8.56; Cu -1.09 -3.56 -8.46; Cu 1.45 -3.56 -8.48; Cu -3.58 0.86 -8.57; Cu -2.32 3.03 -8.54; Ta 0.72 2.57 8.99; Ta 2.02 -1.85 9.01; Ta -2.57 1.66 8.96; Cu 2.73 3.04 -8.55; Ta -1.26 -2.74 9.07; Ta 3.00 0.77 9.04; Ta -3.59 -0.98 9.00; Cu -3.64 -3.54 -8.44; Ta -1.52 4.28 8.96; Cu 1.47 5.21 -8.53; Ta 1.75 5.17 8.97; Cu -2.34 -5.74 -8.49; Cu -1.08 -0.60 -10.54; Cu 1.46 -0.64 -10.53; Ta -2.28 -5.37 9.01; Cu 0.19 1.57 -10.63; Cu 0.19 -2.86 -10.49; Cu 2.74 1.59 -10.59; Cu -2.37 -2.78 -10.44; Cu -2.33 1.60 -10.70; Cu 3.94 -0.62 -10.45; Cu 2.70 -2.83 -10.54; Cu -3.58 -0.57 -10.67; Cu -1.08 3.76 -10.64; Cu 1.45 3.75 -10.65; Cu -1.23 1.95 11.18; Cu -2.53 -0.24 11.26; Cu -0.13 -0.40 11.56; Cu 1.20 1.74 11.38; Cu 2.29 -0.40 11.37; Cu 0.94 -2.63 11.27; Cu -1.09 -5.04 -10.54; Cu -4.89 1.56 -10.63; Cu -1.50 -2.48 11.58; Cu -0.05 4.14 11.20; Cu -4.03 1.77 11.20; Cu 3.61 -2.42 11.28; Cu 3.67 1.91 11.36; Cu 2.41 3.96 11.26; Cu -2.87 3.96 11.18; Cu 4.77 -0.22 11.41"}, "run_times": ["relaxations with the learned potential PET-MAD, which propose the guest's sites, 3 runs (108 to 138 atoms): 107 to 157 s each on 16 vCPUs (AMD EPYC).", "r²SCAN relaxation, 14 runs (108 to 138 atoms): 95 to 1,753 s each on 8 vCPUs (AMD EPYC, Intel Xeon).", "r²SCAN single point, with a search for lower electronic states, in the DFT code, 11 runs (108 to 139 atoms): 354 to 3,106 s each on 16 vCPUs (AMD EPYC, Intel Xeon).", "PBEsol stresses of the perfect crystal, for its lattice, in the DFT code (1 atoms): 4 s on 16 vCPUs (AMD EPYC).", "PBEsol single point, with a search for lower electronic states, in the DFT code, 2 runs (108 atoms): 319 to 755 s each on 8 vCPUs (AMD EPYC, AMD EPYC 9755).", "RPBE stresses of the perfect crystal, for its lattice, in the DFT code (1 atoms): 5 s on 16 vCPUs (AMD EPYC).", "RPBE single point, with a search for lower electronic states, in the DFT code, 2 runs (108 atoms): 466 to 731 s each on 8 vCPUs (AMD EPYC, Intel Xeon).", "r²SCAN single point, with a search for lower electronic states, in the DFT code (138 atoms): 59 s on one H200.", "PBEsol single point, with a search for lower electronic states, in the DFT code, 3 runs (138 to 139 atoms): 594 to 1,339 s each on 16 vCPUs (AMD EPYC, Intel Xeon).", "PBEsol single point, with a search for lower electronic states, in the DFT code, 2 runs (138 atoms): 29 to 37 s each on one H100.", "RPBE single point, with a search for lower electronic states, in the DFT code, 3 runs (138 to 139 atoms): 748 to 1,588 s each on 16 vCPUs (AMD EPYC, Intel Xeon).", "RPBE single point, with a search for lower electronic states, in the DFT code (138 atoms): 28 s on one H100.", "r²SCAN relaxation (138 atoms): 17 s on one H200.", "r²SCAN relaxation, 4 runs (138 to 139 atoms): 244 to 863 s each on 16 vCPUs (AMD EPYC, Intel Xeon).", "r²SCAN single point, with a search for lower electronic states, in the DFT code (138 atoms): 87 s on one H100.", "RPBE single point, with a search for lower electronic states, in the DFT code (138 atoms): 44 s on one H200."]}